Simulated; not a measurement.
{"formula": "Ba2CaCu4O8", "space_group": "Cmmm", "property": "plasma frequency and Fermi velocity", "method": {"name": "r²SCAN", "program": "The DFT code and BoltzTraP2 26.3.1", "known_error": "In our tests on 28 metals, its plasma frequencies missed the measured ones by 13% in the median and were mostly too high, most of all in the magnets Fe and FeSn, at 1.7 and 2.6 times the measured."}, "notes": ["BoltzTraP2 interpolated the bands from 507 irreducible k-points. The sums over the Fermi surface are at 300 K, without spin–orbit coupling. The plasma frequency is Drude's, unscreened. All electrons are taken to have one mean free path λ, which isn't calculated. Correlations that make electrons heavier are left out.", "These are the figures of the magnetic order that is given, and can change much with that order.", "The remaining notes are on the crystal's structure and ground state.", "Without a U, r²SCAN can turn an insulating oxide or halide with moments into a metal.", "r²SCAN can give a metal moments that are too large, or that the real one lacks, and can choose the wrong order."], "caution": "The crystal's structure or ground state is in some doubt; see the notes after the results.", "structure": {"cell": {"a": 3.805, "b": 27.518, "c": 3.835}, "sites": [["Ba", "4i", 0, 0.1325, 0], ["Ca", "2a", 0, 0, 0], ["Cu", "4j", 0, 0.2874, 0.5], ["Cu", "4j", 0, 0.4386, 0.5], ["O", "4i", 0, 0.4439, 0], ["O", "4j", 0, 0.0554, 0.5], ["O", "4j", 0, 0.2195, 0.5], ["O", "4j", 0, 0.353, 0.5]], "relaxed_in": "r²SCAN", "starting_structure": "a calculated one, made by putting other elements into a structure from the Materials Project or the Crystallography Open Database and relaxing it with the learned potential PET-OMat"}, "values": {"plasma_frequency_eV": 3.18, "rms_fermi_velocity_1e5_m_per_s": 4.77, "resistivity_times_mean_free_path_1e-16_ohm_m2": 24.3, "lowest_plasma_frequency_eV": 0.61, "highest_plasma_frequency_eV": 4.53, "resistivity_times_mean_free_path_along_best_axis_1e-16_ohm_m2": 11.9, "resistivity_times_mean_free_path_along_worst_axis_1e-16_ohm_m2": 344}, "ground_state": {"method": "r²SCAN", "program": "dft", "energy_above_hull_meV_per_atom": 30, "magnetic_order": "antiferromagnetic", "kind_of_order_is_decided_in_this_method": false}, "notes_on_the_results": {"notes": ["The plasma frequency is 4.53 eV along a, 3.08 along c and 0.61 along b, with a root mean square of 3.18. On their own k-mesh, these sums have 0.23 states per eV and atom at the Fermi level.", "The resistivity times λ is 11.9 × 10⁻¹⁶ Ω m² along a, 27.3 along c and 344 along b, with a harmonic mean of 24.3.", "The remaining notes are on the crystal's structure and ground state.", "The magnetic order is undecided, since the lowest states are too close to rank with confidence."]}, "run_times": {"this_property": ["r²SCAN single point with band energies, 5 runs (15 atoms, 585 k-points, spin-polarised): from 60 s (bands at 100 k-points) to 2.0 min (bands at 320 k-points) on 16 vCPUs (AMD EPYC), summing to 7.7 min.", "BoltzTraP2, band interpolation and Boltzmann transport, 3 runs (15 atoms, 18 bands): from 6 s (100 irreducible k-points) to 6 s (507 irreducible k-points) on 4 vCPUs (Intel Xeon), summing to 18 s.", "Together these used 2.1 vCPU-hours."]}}